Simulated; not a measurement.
{"property": "XPS core-level shifts at a defect", "host": "wurtzite AlN", "formula": "AlN", "space_group": "P6_3mc", "defect": "Zn on a site of Al", "symbol": "Zn_Al(-1)", "charge": -1, "series": ["Core-level shifts of the host's atoms around a guest on a site of Al in wurtzite AlN"], "method": "Every value is calculated by DFT, and not measured, in the plane-wave PAW program VASP 6.6.1. The cell has 160 sites, on a lattice from r²SCAN in our DFT code, with one mean-value k-point, a cutoff of 410 eV, a finer grid for the density than usual and the PAW files Al_GW, N and Zn. The start is the lowest state of this charge in an earlier search of many sites, shapes and spins, in r²SCAN and HSE06. Its relaxation is in the meta-GGA r²SCAN, as a closed shell. That state's bonds, charges and core levels are used to choose at most three atoms, within 5.5 Å of the defect. On that structure, r²SCAN, the screened hybrid HSE06 and the GGA PBEsol give each one's binding energy as the difference of two total energies (ΔSCF), without and with a whole core hole. Its electron leaves the cell, the valence electrons relax, and the atoms and the other core electrons are held. The hole has no spin, and there is no spin–orbit coupling. Such an energy holds a constant of the PAW file, so only its shift is given, from a reference in the same supercell. Our own code aligns each cell with the perfect one by its far atoms' core levels, and takes out the potential of a charged defect's images, as Kumagai and Oba's point charges (Phys. Rev. B 89, 195205) in the crystal's calculated static permittivity. Bader charges are from critic2, with the smooth valence density summed in the whole density's basins, so they can differ from all-electron ones. The warm-ups start from neutral atoms' density, which in a charged cell draws a harmless warning from VASP's mixer (BRMIX).", "definitions": "A positive shift is to a higher binding energy. It's that between two peaks of one sample, with one Fermi level, in the limit of few defects. A defect that moves the Fermi level also moves all the peaks together, which isn't counted. A charged defect's own potential is counted, with no screening by free carriers or by a nearby defect of the other sign. The initial-state part is from the Kohn–Sham core level in the ground state, and the screening part is the rest, which is negative where the electrons screen the hole better than at the reference. The final state is the one that an SCF with a closed shell reached, and there are no satellites, widths or intensities. Few atoms lie beside a dilute defect, so a shift doesn't show that its peak could be seen. A small v is a vacancy.", "lab_check": "This method missed its lab check, whose mark was a mean miss of 25%. On 36 shifts of a host's atom with one or two known bonds changed, r²SCAN's mean miss was 0.63 eV, or 56% of the measured shifts' mean size (59% in HSE06 and 52% in PBEsol). Of the 34 that were measured at 0.3 eV or more, it gave 33 the right sign and 1 almost no shift, but it gave the smaller shift of Si–H in silicon the wrong sign. All are lines of O, C, Si, Ge or As, so no metal's line was checked, and none was measured at a lone defect in a bulk crystal. They are of the same bond at a surface, at an interface or in a film, where its strain, screening and charge differ. Our shift was too large in 13 of the 14 where our defect was charged (mostly O–H), and too small in 15 of the 22 where it was neutral. On 6 shifts between two forms of a guest, mostly in heavily doped or implanted samples, r²SCAN's mean miss was 2.55 eV (89%), with every sign right. Most of that miss is from two shifts in SiO₂ between forms of opposite charge, which it made about 2.5 times too large.", "known_error": "In our tests in r²SCAN, a cell about twice as large moved 35 shifts at 16 charged defects by a mean 0.02 eV (1.5% of their mean size) and at most 0.08, and 12 shifts at 6 neutral ones by a mean 0.04 eV (6%) and at most 0.15, at a deep defect in silicon. A cutoff of 600 eV with harder PAW files for the light elements moved 20 shifts by a mean 0.01 eV (0.7%). Like atoms' core levels in the perfect cells differ by up to 0.04 eV, and mostly by under 0.01, so a shift of under 0.1 eV means little. Searching 61 defects again, with three times the random moves, found a lower state at 7 of their 183 stable charges (4%).", "notes": ["Zn's own line isn't given, as this defect is the reference for Zn's other forms in this crystal.", "In our tests on a few gas molecules, the frozen core of this PAW file for Al put two Al 2p shifts a mean 0.15 eV (12%) off all-electron ΔSCF's in PySCF."], "lines": [{"line": "N 1s", "atom": "N2", "which": "the N whose bonds the defect changes most, or one of several such, which is on or near a site of its own, 2.0 Å from the nearest part of the defect", "neighbours_in_r²SCAN": "3 Al at 1.84 to 1.85 Å and 1 Zn at 2.02 Å", "Bader_charge_in_r²SCAN_e": -2.26, "against": "the line of N in the perfect crystal", "shift_eV": {"r²SCAN": -1.05, "HSE06": -1.06, "PBEsol": -0.99}, "agreement_between_methods": "The three methods agree on the sign. They span 0.07 eV, or 7% of their mean size.", "parts_in_r²SCAN_eV": {"initial_state": -0.93, "screening": -0.12}, "alignment_and_images_included_in_r²SCAN_eV": -0.44, "reference_sites_in_r²SCAN": [{"neighbours": "4 Al at 1.89 to 1.90 Å", "Bader_charge_e": -2.41}]}, {"line": "Al 2p", "atom": "Al13", "which": "of the Al at and around the defect, the one with the largest initial-state shift, which is on or near a site of its own, 3.1 Å from the nearest part of the defect", "neighbours_in_r²SCAN": "4 N at 1.84 to 1.91 Å", "Bader_charge_in_r²SCAN_e": 2.41, "against": "the line of Al in the perfect crystal", "shift_eV": {"r²SCAN": -0.64, "HSE06": -0.64, "PBEsol": -0.62}, "agreement_between_methods": "The three methods agree on the sign. They span 0.02 eV, or 3% of their mean size.", "parts_in_r²SCAN_eV": {"initial_state": -0.63, "screening": -0.01}, "alignment_and_images_included_in_r²SCAN_eV": -0.42, "reference_sites_in_r²SCAN": [{"neighbours": "4 N at 1.89 to 1.90 Å", "Bader_charge_e": 2.41}]}], "structure_in_r²SCAN": {"shape": "One Zn lies on a 4-fold site of Al, with 4 N at 2.02 to 2.03 Å.", "largest_force_eV_per_Å": 0.02, "triplet_above_the_closed_shell_at_this_structure_and_k_point_eV": 5.38, "nearest_and_most_shifted_atoms": {"columns": "atom, x, y and z (Å from the defect's middle), Bader charge (e), and initial-state shift (eV; Al 2p and N 1s) from its own site in the perfect crystal, or for one of the defect's own atoms from its reference", "rows": ["Zn1 0.000 0.000 0.000 +1.08 –", "N2 1.653 -0.957 -0.649 -2.26 -0.93", "N3 -1.654 -0.957 -0.649 -2.26 -0.93", "N4 -0.001 1.912 -0.648 -2.26 -0.92", "N5 -0.001 -0.001 2.033 -2.27 -0.84", "Al6 -0.001 1.790 2.479 +2.41 -0.58", "Al7 1.550 -0.897 2.479 +2.41 -0.58", "Al8 -1.551 -0.897 2.479 +2.41 -0.59", "Al9 -0.001 1.797 -2.499 +2.41 -0.60", "Al10 1.556 -0.900 -2.499 +2.41 -0.60", "Al11 -1.557 -0.900 -2.499 +2.41 -0.60", "Al12 3.103 -0.010 -0.024 +2.41 -0.63", "Al13 -3.104 -0.009 -0.024 +2.41 -0.63", "Al14 1.545 2.693 -0.024 +2.41 -0.62", "N15 0.000 -0.001 -3.105 -2.41 -0.48", "Al16 -1.546 2.694 -0.023 +2.41 -0.62", "Al17 1.559 -2.688 -0.025 +2.41 -0.62", "Al18 -1.561 -2.687 -0.025 +2.41 -0.62"]}, "primitive_cell_Å": ["3.1071 0.0000 0.0000", "-1.5536 2.6908 0.0000", "0.0000 0.0000 4.9789"], "supercell_matrix": [[-4, 0, 0], [1, -2, 2], [2, 5, 0]], "nearest_image_Å": 12.4}, "run_times": ["r²SCAN relaxation in VASP, with core levels and a triplet's single point (160 atoms): 300 s on 16 vCPUs (Intel Xeon).", "r²SCAN relaxation of the perfect cell in VASP, with core levels (160 atoms): 212 s on 16 vCPUs (AMD EPYC).", "r²SCAN single point in VASP, and its Bader charges in critic2, 2 runs (160 atoms): 268 to 374 s each on 16 vCPUs (AMD EPYC).", "r²SCAN single points without a core hole and with each, in VASP, from a semilocal warm-up, 3 runs (160 atoms): 349 to 455 s each on 16 vCPUs (AMD EPYC, Intel Xeon).", "HSE06 single point without a core hole, in VASP, from a semilocal warm-up, 2 runs (160 atoms): 517 to 705 s each on 16 vCPUs (AMD EPYC).", "HSE06 single point with a core hole, in VASP, from a semilocal warm-up, 4 runs (160 atoms): 332 to 554 s each on 16 vCPUs (AMD EPYC, Intel Xeon).", "PBEsol single points without a core hole and with each, in VASP, from a semilocal warm-up, 3 runs (160 atoms): 110 to 221 s each on 16 vCPUs (AMD EPYC).", "PBEsol single point without a core hole, in VASP, from a semilocal warm-up (160 atoms): 184 s on 16 vCPUs (AMD EPYC)."]}